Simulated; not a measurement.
{"reaction": "AlH3(CO) → AlH3 + CO", "what": "Loss of CO from carbonyltrihydridoaluminium as a neutral molecule, in the gas", "ligands": {"CO": "carbonyl"}, "about": "Each species is calculated as one uncharged molecule in vacuum, in its lowest form found, whatever its form in a real solid, liquid or vapour. Molecules are chosen to fill series, and some have never been made.", "series": ["Loss of CO from MH3(CO) as a neutral molecule, in the gas", "Loss of L from AlH3L as a neutral molecule, in the gas", "Loss of CO from Al(CO)Z3 as a neutral molecule, in the gas"], "method": {"program": "The DFT code, in Gaussian basis sets, with all electrons and scalar relativity (X2C).", "structures": "Shapes, conformers and spins were searched with the learned potential OrbMol-v2. The lowest few of each spin were then relaxed in PBE0-D3(BJ), which also gave the harmonic vibrations. That used x2c-TZVPPall on C and H, and the energies' basis on other atoms.", "energies": "Single points on those structures, each with a search for lower electronic states, in x2c-TZVPPall (quadruple zeta from K on) with added diffuse functions, and with no counterpoise correction. Open shells are unrestricted, and so is a singlet where that lowers it. Each species has the spin that is lowest in ωB97M-V, which is the main method. ωB97M(2) is a double hybrid.", "CCSD(T)": "On restricted Hartree–Fock orbitals, in x2c-TZVPPall, plus MP2's change on going to x2c-QZVPPall with added diffuse functions. Hf to Hg instead have cc-pwCVTZ-PP and cc-pwCVQZ-PP, with core potentials. The valence is correlated, with any shells just under it, and the rest is frozen. It isn't extrapolated to a complete basis.", "thermal_terms": "An ideal gas at 1 bar, of rigid rotors with PBE0-D3(BJ)'s unscaled harmonic vibrations. The entropy of modes under about 100 cm⁻¹ is damped by Grimme's formula. Only one conformer counts, so entropies and free energies of floppy molecules are rough. All the methods share these terms, and the spin–orbit shift.", "charges_and_bond_orders": "Intrinsic charges and spin populations come from the DFT code's own form of intrinsic atomic orbitals, and bond orders are Wiberg–Mayer indices in similar orbitals.", "spin_orbit_coupling": "Only degenerate radicals' first-order lowering is counted, from their PBE0 orbitals, or for a free atom from the DFT code's built-in PBE atom."}, "check_against_measurements": "On 25 measured binding enthalpies of neutral ligands (mostly CO on transition metals, and amines and ethers on group 13), ωB97M-V is off by a mean of 13 kJ/mol (12%), and misses the marks that were set beforehand. Its changes between like molecules are 52% off, and 23 of the 27 clear ones have the right sign. The other methods' mean errors are PBE0-D3(BJ) 14% (a miss), r²SCAN-D4 17% (a miss), ωB97M(2) 27% (a miss), CCSD(T) 9.9% on 18. CCSD(T)'s leaves out 2 cases with a free Cu atom or opposed spins, withheld by a rule made after this check showed that such values can be far off.", "check_of_the_search": "Of 139 random reactions that were searched again, with 2.5 times the effort and other random starts, 0 of 263 species and 2 of 32 saddles came out over 4 kJ/mol lower. The largest fall in a barrier was 41 kJ/mol (13%). The reaction enthalpies moved by a mean of 0.1 kJ/mol (0.04%). That leaves out 1 whose repeat hadn't ended.", "products_less_reactants": {"enthalpy_at_298_K_kJ_per_mol": {"ωB97M-V": 40.8, "PBE0-D3(BJ)": 55.3, "r²SCAN-D4": 60.3, "ωB97M(2)": 41.2, "CCSD(T)": 39.5}, "agreement": "The 5 values agree on its sign. They span 21 kJ/mol, or 51% of ωB97M-V's.", "its_parts_kJ_per_mol": {"ωB97M-V electronic energy": 46.3, "spin–orbit shift": 0.0, "PBE0-D3(BJ) zero-point energy": -8.5, "heating to 298 K": 3.0}, "PBE0-D3(BJ)_entropy_at_298_K_J_per_mol_K": 121, "ωB97M-V_Gibbs_energy_at_1_bar_kJ_per_mol": {"298 K": 5, "500 K": -20, "700 K": -43}, "D3(BJ)_dispersion's_part_of_PBE0's_value_kJ_per_mol": 3.6}, "the_broken_bond_in_PBE0-D3(BJ)": {"ligand": "CO", "distances_Å": {"Al–C": 2.149}, "bond_order": 0.57, "relaxed_force_constant_N_per_m": 66, "ligand's_intrinsic_charge_e": 0.22, "ligand's_Bader_charge_e": -0.08, "electronic_energy_to_part_the_unrelaxed_fragments_kJ_per_mol": 65, "their_relaxation_afterwards_kJ_per_mol": {"the rest": -5, "the ligand": 0}}, "ceilings_on_the_rate": {"method": "A rough ceiling, as no path was searched: the equilibrium constant, times the rate at which the two products would rejoin if every collision of hard spheres 5 Å across did so, and at most kT/h. A barrier to rejoining, a change of spin or the need to line up makes the real rate lower, perhaps by powers of ten. It's the forward rate alone, in the high-pressure limit, so a small molecule at a reactor's pressure can be far slower, and a surface far faster. The rates aren't checked against measurements, and an error of 10 kJ/mol changes one 8-fold at 300 °C. The methods share their entropies, whose error can be tenfold too, and isn't in the spread.", "200 °C": {"log10_of_the_rate_per_s": {"ωB97M-V": 11.8, "PBE0-D3(BJ)": 10.2, "r²SCAN-D4": 9.6, "ωB97M(2)": 11.8, "CCSD(T)": 11.9}, "spread_across_methods_in_powers_of_ten": 2.3, "in_ωB97M-V": {"set_by": "the products' parting", "ΔH_kJ_per_mol": 39, "log10_of_the_prefactor_of_exp(−ΔH/RT)_per_s": 16.2}}, "300 °C": {"log10_of_the_rate_per_s": {"ωB97M-V": 12.5, "PBE0-D3(BJ)": 11.2, "r²SCAN-D4": 10.7, "ωB97M(2)": 12.5, "CCSD(T)": 12.6}, "spread_across_methods_in_powers_of_ten": 1.9, "in_ωB97M-V": {"set_by": "the products' parting", "ΔH_kJ_per_mol": 38, "log10_of_the_prefactor_of_exp(−ΔH/RT)_per_s": 16.0}}, "400 °C": {"log10_of_the_rate_per_s": {"ωB97M-V": 13.0, "PBE0-D3(BJ)": 11.9, "r²SCAN-D4": 11.5, "ωB97M(2)": 13.0, "CCSD(T)": 13.1}, "spread_across_methods_in_powers_of_ten": 1.6, "in_ωB97M-V": {"set_by": "the products' parting", "ΔH_kJ_per_mol": 37, "log10_of_the_prefactor_of_exp(−ΔH/RT)_per_s": 15.9}}}, "species": [{"species": "AlH3(CO)", "name": "carbonyltrihydridoaluminium", "formula": "CH3AlO", "spin": "singlet", "starts_relaxed": {"by the learned potential": 32, "by DFT, until clearly higher": 4}, "in_PBE0-D3(BJ)": {"bonds_to_the_centre": [{"ligand": "H", "count": 3, "distances_Å": {"Al–H": 1.592}, "bond_order": 0.9, "relaxed_force_constant_N_per_m": 199, "ligand's_intrinsic_charge_e": -0.22}, {"ligand": "CO", "count": 1, "distances_Å": {"Al–C": 2.149}, "bond_order": 0.57, "relaxed_force_constant_N_per_m": 66, "ligand's_intrinsic_charge_e": 0.22}], "angles_degrees": {"C–Al–H": [95], "H–Al–H": [119]}, "centre's_charge_e": {"intrinsic": 0.45, "Bader": 2.25}, "dipole_moment_D": 1.93, "highest_filled_level_eV": -8.32, "orbital_gap_eV": 6.13, "zero_point_energy_kJ_per_mol": 70.0, "entropy_at_298_K_J_per_mol_K": 284, "strongest_harmonic_infrared_bands_[cm⁻¹,km/mol]": [[502, 15], [704, 425], [743, 284], [1881, 415], [2269, 246]], "atoms_Å": "Al 0.000 0.000 0.000; H -0.016 -0.699 -1.430; H -1.276 0.825 0.476; H 1.074 -0.463 1.080; C 1.110 1.723 -0.645; O 1.688 2.621 -0.981"}}, {"species": "AlH3", "name": "aluminium trihydride", "formula": "H3Al", "spin": "singlet", "starts_relaxed": {"by the learned potential": 16, "by DFT, until clearly higher": 3}, "in_PBE0-D3(BJ)": {"bonds_to_the_centre": [{"ligand": "H", "count": 3, "distances_Å": {"Al–H": 1.584}, "bond_order": 0.93, "relaxed_force_constant_N_per_m": 212, "ligand's_intrinsic_charge_e": -0.23}], "angles_degrees": {"H–Al–H": [120]}, "centre's_charge_e": {"intrinsic": 0.7, "Bader": 2.22}, "dipole_moment_D": 0.0, "highest_filled_level_eV": -8.57, "orbital_gap_eV": 6.8, "zero_point_energy_kJ_per_mol": 48.1, "entropy_at_298_K_J_per_mol_K": 208, "strongest_harmonic_infrared_bands_[cm⁻¹,km/mol]": [[702, 324], [785, 414], [1927, 516]], "atoms_Å": "Al 0.000 0.000 0.000; H 0.311 0.949 -1.230; H 1.128 -0.303 1.071; H -1.438 -0.645 0.160"}}, {"species": "CO", "name": "carbon monoxide", "formula": "CO", "smiles": "[C-]#[O+]", "spin": "singlet"}], "run_times": ["search over shapes, conformers and spins, with the learned potential OrbMol-v2, 3 runs (2 to 6 atoms): 11 to 33 s each on 4 vCPUs (AMD EPYC, Intel Xeon).", "PBE0-D3(BJ) relaxations and vibrations, in the DFT code, 3 runs (2 to 6 atoms): 6 to 60 s each on 4 vCPUs (AMD EPYC).", "single points in four functionals, with PBE0's charges and bond orders, in the DFT code, 3 runs (2 to 6 atoms): 9 to 35 s each on 4 vCPUs (AMD EPYC).", "CCSD(T) in a triple-zeta basis, and MP2 in a quadruple-zeta one, in the DFT code, 3 runs (2 to 6 atoms): 3 to 12 s each on 4 vCPUs (AMD EPYC).", "PBE0-D3(BJ) single points of the two unrelaxed fragments, in the DFT code (4 atoms): 5 s on 4 vCPUs (AMD EPYC)."]}